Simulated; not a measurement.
{"formula": "TmCd", "space_group": "Pm-3m", "property": "sound speeds, the Debye temperature, and rough estimates of the thermal conductivity", "method": {"name": "Christoffel's equation for sound, starting from the crystal as relaxed in PBEsol", "program": "dft", "run_in": "PBEsol", "by_quantity": ["Debye temperature, longitudinal speed of sound, transverse speed of sound: PBEsol, from the elastic constants"], "in_general": "The elastic constants, from strained cells in the ground state's own method, give the speeds and the Debye temperature. Cahill's model gives the conductivity of a glass, and Slack's formula a rough one for the crystal, with no scattering calculated and the anharmonicity guessed from Poisson's ratio. In our test on 51 measured crystals, with r²SCAN's elastic constants, Slack's was typically off by a factor of 2.6, either way. The ground state's own program gives the stresses. Our own scripts fit the elastic constants to them, and apply the published formulas.", "caveats": ["Our PAW files hold the 4f electrons of Tm in the core, as those of a trivalent ion, so its 4f moments and levels are left out unless a method treats that shell by name."]}, "values": {"longitudinal_sound_speed_of_a_polycrystal_in_km/s": 3.36, "shear_sound_speed_of_a_polycrystal_in_km/s": 1.78, "Debye_mean_of_the_sound_speeds_in_km/s": 1.94, "highest_sound_speed_in_any_direction_in_km/s": 3.73, "lowest_sound_speed_in_any_direction_in_km/s": 1.23, "acoustic_impedance_of_a_polycrystal_in_MRayl": 32.8, "Debye_temperature_from_the_elastic_constants_in_K": 200, "least_lattice_thermal_conductivity_at_300_K_by_Cahill's_model_in_W/(m_K)": 0.45, "lattice_thermal_conductivity_at_300_K_by_Slack's_formula_in_W/(m_K)": null}, "structure": {"cell": {"a": 3.632}, "sites": [["Tm", "1a", 0, 0, 0], ["Cd", "1b", 0.5, 0.5, 0.5]], "relaxed_in": "PBEsol", "starting_structure": "a measured one from the Crystallography Open Database"}, "notes_on_the_results": {"notes": ["Sound, from the elastic constants by the DFT code's PBEsol: in a polycrystal 3.36 km/s lengthwise and 1.78 in shear, from a bulk modulus of 69.0 GPa, a shear modulus of 30.8 GPa and a density of 9.75 g/cm³. Its acoustic impedance is 32.8 MRayl.", "The three waves' speeds in km/s are 3.02, 2.26 and 2.26 along a. Over all directions they range from 1.23 to 3.73.", "Debye temperature: 200 K, from a mean speed of 1.94 km/s, which is over the single crystal's directions and weights the slowest waves most.", "Cahill's model gives 0.45 W/(m K) at 300 K for the conductivity that its lattice would have as a glass, which is roughly the least that it could have.", "In PBEsol it is a metal, whose electrons carry and scatter heat, so Slack's estimate is left out."]}, "run_times": {"this_calculation": ["PBEsol relaxation in a fixed cell for the elastic constants, 2 runs (2 atoms, 23×23×23 k-mesh, 1 step): 7 to 8 s each on 16 vCPUs."]}}